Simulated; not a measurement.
{"title": "Diffusion of Y through Ta₂AlC, by Al vacancies", "series": ["Guests in Ta₂AlC, on the Al site", "Y in conducting carbides, on a metal's site"], "method": "Plane-wave PAW DFT in our DFT code, in a neutral periodic cell of the ideal crystal, of fixed size, at 0 K, with no zero-point energy or spin–orbit coupling. The learned potential PET-OMat-S 1.0 proposed starting structures, and gives none of the values. r²SCAN relaxed them with quicker settings: a 2×2×2 k-mesh, a smearing of 0.2 eV, coarser grids, larger cores for a host's late metals, and plane waves that fade out around 390 eV. r²SCAN's energies are single points at those structures, on a 6×6×5 mesh (interpolated from a coarser one) with that cutoff at 390 eV and a search for lower electronic and magnetic states, and are extrapolated from a smearing of 0.1 eV to none. PBEsol, RPBE and optB86b-vdW gave single points on the coarse mesh, with spin only where r²SCAN has moments and with those structures stretched to each one's own lattice, and take r²SCAN's correction for the mesh. Tantalum has 13 valence electrons.", "search": "The potential found 10 forms and tried 41 paths between them. r²SCAN then made 12 relaxations, screened the saddles that could matter by single points, and made 4 climbing-image elastic bands, from bent starts. No saddle's vibrations were calculated. The search allows one vacancy, within 6.1 Å of the guest, and at most one host atom on a wrong site, so it leaves out clusters of vacancies. This is diffusion through the perfect lattice, while in a real film grain boundaries are often much faster.", "definitions": "The migration barrier is the highest saddle of the lowest path found on which the guest can travel without end, over the defect's lowest form. The pair has to travel as a whole, so the vacancy must also get round the guest, or leave it and come back. A binding energy is positive where the two attract. The activation energies are the highest saddle over the lone guest on its site, with and without the cost of making the vacancy, and hold at low temperature while few guests are paired. But where a vacancy costs less than the binding energy, most guests on these sites are paired in equilibrium, so the one with equilibrium vacancies counts from the pair, and equals the migration barrier. Clusters aren't allowed for. A guest that prefers another sort of site has to pay that difference too. A removed host atom joins its own pure element (body-centred cubic Ta; face-centred cubic Al; diamond), so energies for different sites aren't for one equilibrium. A relaxation volume is by how much the defect would swell the crystal at a fixed shape (which the bulk modulus also assumes), and directions are on the conventional cell's three axes.", "known_errors": "Against measurements, the main method's activation energies with equilibrium vacancies, taken at a pure element's chemical potential or midway between the two and not at these records' narrower limits, were 51% off on average (2.25 eV, and at worst 101% too high, for Mo in MoSi₂) for 10 cases in TiC, ZrC, NbC, NiAl, MoSi₂, TiSi₂, CoSi₂ and TiN, and 9 were too high. That misses our mark for the values. The other functionals erred alike. The cell's size and the search's limits explain a part. The rest, which wasn't tested, is probably that real samples are off stoichiometry, and diffuse by clusters of defects or along boundaries. So diffusion in a real film may be many decades faster. The barrier wasn't checked apart from the other terms. In tests, a final mesh 1.6 times as dense moved 9 barriers by 0.01 eV on average (0.4% of their size, and 0.03 eV at most), and 21 vacancies' formation energies by 0.03 eV on average (1.4% of their size, and 0.13 eV at most). Cells of twice the size moved 14 barriers by 0.09 eV on average (3.0% of their size, and 0.39 eV at most), and 12 vacancies' formation energies by 0.07 eV on average (2.3% of their size, and 0.29 eV at most). VASP in our DFT code's place moved 7 barriers by 0.01 eV on average (0.3% of their size, and 0.02 eV at most), and 4 vacancies' formation energies by 0.01 eV on average (0.3% of their size, and 0.02 eV at most). The search can miss a lower path or form. Of 53 routes that a test searched again, twice as hard and with other potentials, 4 ended with a saddle or a resting form over 0.1 eV lower, and 2 with one that much higher, by up to 23% of the barrier. Binding energies are less sure in proportion. The denser mesh moved 7 of them by 0.03 eV on average (9% of their size, and 0.06 eV at most), and the larger cells moved 10 by 0.04 eV (10%, and 0.14 eV at most).", "doubts": ["Some of these results are doubtful; see the notes after them."], "host": {"name": "Ta₂AlC", "structure": "layered MAX phase", "space_group": "P6_3/mmc (194)", "r²SCAN lattice constants, Å": [3.076, 3.076, 13.93], "r²SCAN bulk modulus, GPa": 205, "supercell": "128 sites, at least 12.3 Å from their images", "formation energy, eV per atom": {"r²SCAN": -0.62, "PBEsol": -0.58, "RPBE": -0.56, "optB86b-vdW": -0.57}}, "values": {"migration barrier, eV": {"r²SCAN": 1.27, "PBEsol": 1.05, "RPBE": 1.14, "optB86b-vdW": 1.14}, "vacancy's formation energy, eV": {"against pure Al": {"r²SCAN": 2.94, "PBEsol": 3.01, "RPBE": 2.71, "optB86b-vdW": 2.92}}, "activation energy with equilibrium vacancies, eV": {"against pure Al": {"r²SCAN": 3.74, "PBEsol": 3.79, "RPBE": 3.46, "optB86b-vdW": 3.68}}, "binding energy of the lowest pair, eV": {"PBEsol": 0.27, "RPBE": 0.39, "optB86b-vdW": 0.37}, "activation energy at a fixed concentration of vacancies, eV": {"PBEsol": 0.78, "RPBE": 0.75, "optB86b-vdW": 0.76}, "r²SCAN binding energy of a pair 5.33 Å apart, partly with the quicker settings, eV": -0.03, "the path's highest hop that moves the guest": {"in which": "the guest moves 2.82 Å", "its top over the lowest pair, eV": {"r²SCAN": 1.07, "PBEsol": 0.79, "RPBE": 0.97, "optB86b-vdW": 0.94}}, "directions": "That barrier is for travel within the (0 0 1) plane or any equivalent. No way in all three dimensions was established. A vacancy that goes further than 6.1 Å from the guest wasn't tried, and might open more directions at that barrier."}, "rates": {"about": "Each is log₁₀ of a rate in s⁻¹, as ν exp(−E/kT) with that functional's energy. ν is 3.8 THz, the frequency in a sine-shaped well of the limiting hop's r²SCAN height, length and mass. That leaves out the entropy and the number of equivalent hops, which can add two or more decades, and an error of 0.1 eV is 0.75 decades at 400 °C.", "one pair's passages over the highest saddle": {"100 °C": {"r²SCAN": -4.6, "PBEsol": -1.6, "RPBE": -2.8, "optB86b-vdW": -2.8}, "400 °C": {"r²SCAN": 3.0, "PBEsol": 4.7, "RPBE": 4.1, "optB86b-vdW": 4.1}, "800 °C": {"r²SCAN": 6.6, "PBEsol": 7.7, "RPBE": 7.2, "optB86b-vdW": 7.2}}}, "the lowest form, in r²SCAN": {"form": "The guest is on a site of Ta, 0.38 Å from its centre. Empty or shared site: Al (2.5 Å from the guest). An atom of Ta (3.0 Å from the guest) stands on a site of Al.", "guest's nearest atoms' distances, Å": {"C": [2.39, 2.4, 2.49], "Al": [2.85], "Ta": [2.96, 3.07, 3.08]}, "guest's moment, μB": 0.0, "relaxation volume, Å³": 11.2, "atoms around the guest (x y z from it, Å)": "C 0.10 -1.77 1.60; C -1.49 0.96 1.63; C 1.66 0.94 1.60; Al 1.88 -0.90 -1.95; Ta 0.14 2.21 -1.96; Ta -3.04 0.07 0.42; Ta -1.45 -2.68 0.41; Ta -1.46 2.74 0.40; Ta 1.66 -2.65 0.37; Ta 1.66 2.72 0.39; Ta 3.20 0.06 0.38; Ta -1.42 -0.83 2.84; Ta 0.10 1.80 2.84; Ta 1.62 -0.83 2.83"}, "the highest saddle, in r²SCAN": {"on a hop in which": "an atom of Al moves 2.96 Å", "that atom's nearest atoms' distances, Å": {"Al": [2.56, 2.94], "Ta": [2.65, 2.65, 3.0, 3.0, 3.04, 3.04]}, "guest's nearest atoms' distances, Å": {"Ta": [2.9, 2.9, 2.95, 2.95, 3.01, 3.01], "Al": [3.01, 3.1, 3.14, 3.15, 3.16]}, "guest's moment, μB": 0.0, "relaxation volume, Å³": 13.3, "atoms around the guest (x y z from it, Å)": "Ta 1.50 0.77 -2.35; Ta 1.50 0.77 2.35; Ta -1.64 0.79 2.32; Ta -1.64 0.79 -2.32; Ta -0.07 -1.93 2.31; Ta -0.07 -1.93 -2.31; Al 3.01 0.06 0.00; Al -1.59 2.66 0.00; Al -3.14 -0.03 0.00; Al 1.43 -2.80 0.00; Al -1.54 -2.76 0.00"}, "path": {"about": "Energies here are r²SCAN's with the quicker settings, over form A, which is the lowest with the final ones. These hops can be repeated without end, and each round advances the guest by 2.66 Å along [1 -1 0] on average.", "forms": {"A": {"energy, eV": 0.0, "form": "The guest is on a site of Ta, 0.38 Å from its centre. Empty or shared site: Al (2.5 Å from the guest). An atom of Ta (3.0 Å from the guest) stands on a site of Al."}, "B": {"energy, eV": 0.56, "form": "The guest is on a site of Al, 0.0 Å from its centre. Empty site: Al (5.3 Å from the guest)."}, "C": {"energy, eV": 0.57, "form": "The guest is on a site of Al, 0.13 Å from its centre. Empty site: Al (2.9 Å from the guest)."}}, "hops": [{"from": "B", "to": "C", "in which": "an atom of Al moves 2.96 Å", "top, eV": 1.29}, {"from": "C", "to": "C", "in which": "the guest moves 2.82 Å", "top, eV": 1.08}, {"from": "C", "to": "C", "in which": "an atom of Al moves 2.77 Å", "top, eV": 0.96}, {"from": "C", "to": "B", "in which": "an atom of Al moves 2.96 Å", "top, eV": 1.29}]}, "notes_on_the_results": {"doubts": ["A host atom's hop limits the path, and atoms can take wrong sites well under its top. Cycles with two host atoms on wrong sites weren't tried, so the barrier is an upper bound.", "The host's atoms are arranged otherwise in the lowest pair than round the lone vacancy. The other methods take r²SCAN's choice for each, which may itself make their binding energies differ."]}, "run_times": ["r²SCAN relaxation of the perfect supercell, in our DFT code (128 atoms): 80 s on 16 vCPUs (AMD EPYC).", "r²SCAN single points at the full cutoff, on the fine mesh with a search for lower electronic states, and on the coarse mesh, in our DFT code, 2 runs (127 to 128 atoms): 468 to 488 s each on 32 vCPUs (AMD EPYC).", "single points in PBEsol, RPBE, optB86b-vdW, in our DFT code, 2 runs (127 to 128 atoms): 179 to 204 s each on 8 vCPUs (AMD EPYC, Intel Xeon).", "relaxations of a reference crystal or molecule in each functional, in our DFT code, 10 runs (1 to 8 atoms): 4 to 43 s each on 8 vCPUs (AMD EPYC, Intel Xeon).", "a search for forms and paths with the learned potential PET-OMat-S 1.0, which only proposes structures (127 atoms): 481 s on 8 vCPUs (Intel Xeon).", "a stretch of the search for the lowest path, which is many r²SCAN relaxations and elastic bands, in our DFT code (127 atoms): 116 s on one H100.", "r²SCAN single points at the full cutoff, on the fine mesh with a search for lower electronic states, and on the coarse mesh, in our DFT code, 4 runs (127 to 128 atoms): 32 to 53 s each on one H100.", "single points in PBEsol, RPBE, optB86b-vdW, in our DFT code, 2 runs (127 to 128 atoms): 10 to 23 s each on one H100.", "a search for single sites' forms with the learned potential PET-OMat-S 1.0, which only proposes structures, 2 runs (127 to 128 atoms): 72 to 206 s each on 4 vCPUs (AMD EPYC).", "r²SCAN relaxations of one site, in our DFT code, 2 runs (127 to 128 atoms): 136 to 257 s each on 8 vCPUs (AMD EPYC, AMD EPYC 9755)."]}